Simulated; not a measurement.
{"formula": "Sc2Mo3O12", "space_group": "Pbcn", "property": "point defect", "of": {"defect": "C on O's site", "site": ["O", "8d", 0.1709, 0.3638, 0.2049]}, "method": {"name": "r²SCAN supercell at one k-point, searched from several starting structures in PBEsol, relaxed in VASP, given its energies by single points in our DFT code, corrected for its size, and set against HSE06's band edges", "program": "VASP 6.6.1 for the supercells' structures, with our DFT code for their energies, our DFT code for the band edges and the permittivity, and pydefect 0.10.1 for the correction", "known_error": "Twenty-four acceptors' levels were 0.26 eV from measured ones on average, and mostly too deep; formation energies were 0.5 eV off for Schottky and Frenkel pairs, nearly all in halides, and a like calculation of neutral oxygen vacancies was 0.8 eV off. All those tests but the oxygen vacancies' had VASP's energies for the supercells, and not our DFT code's. The cells weren't relaxed again in our DFT code, which would usually change the energies only slightly."}, "notes": ["The remaining notes are on the crystal's structure and ground state.", "In a wide-gap oxide of Ti, V, Nb, Ta, Mo or W, the gap in r²SCAN is typically 0 to 15% below the measured edge of absorption, by our tests."], "values": {"host_band_gap_eV": 5.14, "stable_charges": [4, 3, 2, 1, 0, -1, -2], "further_charges_may_be_stable": true, "transition_levels": [{"charges": "+4/+3", "above_valence_band_eV": 1.51, "below_conduction_band_eV": 3.63}, {"charges": "+3/+2", "above_valence_band_eV": 2.12, "below_conduction_band_eV": 3.02}, {"charges": "+2/+1", "above_valence_band_eV": 3.36, "below_conduction_band_eV": 1.78}, {"charges": "+1/0", "above_valence_band_eV": 3.36, "below_conduction_band_eV": 1.78}, {"charges": "0/-1", "above_valence_band_eV": 3.69, "below_conduction_band_eV": 1.45}, {"charges": "-1/-2", "above_valence_band_eV": 4.2, "below_conduction_band_eV": 0.95}], "formation_energy_with_fermi_level_at_valence_band_top_eV": {"+4": null, "+3": null, "+2": null, "+1": 2.29, "0": 5.65, "-1": 9.34, "-2": 13.53}, "formation_energy_with_fermi_level_in_mid_gap_eV": 4.06, "growth_for_these_energies": {"favours_the_defect": "most", "chemical_potentials_from_elements_at_0_K_eV": {"C": 0.0, "O": -2.36}, "in_equilibrium_with": ["elemental C", "solid MoO₂ from the Materials Project", "solid Sc₂O₃ from the Materials Project"]}, "unpaired_electrons": {"+4": 0, "+3": 1, "+2": null, "+1": 1, "0": 0, "-1": 1, "-2": 0}}, "structure": {"cell": {"a": 13.296, "b": 9.591, "c": 9.686}, "sites": [["Sc", "8d", 0.119, 0.2492, 0.0349], ["Mo", "4c", 0, 0.9753, 0.25], ["Mo", "8d", 0.1447, 0.3968, 0.3804], ["O", "8d", 0.0275, 0.3231, 0.4225], ["O", "8d", 0.0592, 0.13, 0.8749], ["O", "8d", 0.0909, 0.0824, 0.1706], ["O", "8d", 0.1402, 0.4216, 0.9074], ["O", "8d", 0.1709, 0.3638, 0.2049], ["O", "8d", 0.2386, 0.3226, 0.4859]], "relaxed_in": "r²SCAN", "starting_structure": "a calculated one from the Materials Project"}, "ground_state": {"method": "r²SCAN", "program": "our DFT code", "energy_above_hull_meV_per_atom": 0, "magnetic_order": "none"}, "notes_on_the_results": {"notes": ["Charges from +4 to −2 were calculated, in a supercell of 68 atoms whose images lie 9.6 Å apart. There, at one mean-value k-point, away from Γ, VASP relaxed 24 defect structures with PBEsol, and then, with r²SCAN, the best at each charge that the defect held. A relaxation stops, often at its first step in the second functional, once it is predicted to gain under 4 meV more in the first or 8 meV in the second, and that gain is counted. One that runs out of steps may have up to 50 meV left. The size correction (after Kumagai and Oba) uses a static permittivity of 8.4 to 9.1 by axis. Of three sites it is on the one that is lowest at a charge of −2, by 0.01 and 0.04 eV in PBEsol. Its other charges were started only there, and on another site its levels may differ. Of the six sites that O has, only three were calculated.", "Aligned by the mean electrostatic potential, HSE06's valence-band top lies 0.69 eV below r²SCAN's, and its conduction-band bottom 0.40 eV above r²SCAN's, whose gap is 4.06 eV with the supercell's settings. Unless it is said below, a deep level stays put while those edges move, so its depth changes by that edge's shift.", "The formation energies and levels are from single points in our DFT code with r²SCAN, at the same k-point, on the structures that VASP relaxed: the perfect cell's and the defect's at charges of +4, +3, +2, +1, 0, −1 and −2. The elements' energies are our DFT code's too, as the chemical potentials are. The structures, the spins, the orbitals that decide which states count and the relaxation that follows a capture are VASP's. So are r²SCAN's own gap and band edges above.", "At a charge of −2, it has 1 Mo at 1.76 Å and 1 Sc at 2.10 Å, where O had 1 Mo at 1.76 Å and 1 Sc at 2.10 Å. At a charge of −1, with one unpaired electron and 53% of the atoms' spin on one C, it has 1 Mo at 1.84 Å and 1 Sc at 2.19 Å, where O had 1 Mo at 1.76 Å and 1 Sc at 2.10 Å. At a charge of 0, it has 1 O at 1.40 Å, 1 Mo at 1.91 Å and 1 Sc at 2.22 Å, where O had 1 Mo at 1.76 Å and 1 Sc at 2.10 Å, and lies 1.1 Å off the site. At a charge of +1, with one unpaired electron and 43% of the atoms' spin on one C, it has 1 O at 1.36 Å and 1 Sc at 2.26 Å, where O had 1 Mo at 1.76 Å and 1 Sc at 2.10 Å (of which 1 Mo is now 2.01 Å away), and lies 1.1 Å off the site. At a charge of +2, it has 1 O at 1.25 Å, where O had 1 Mo at 1.76 Å and 1 Sc at 2.10 Å (of which 1 Sc is now 2.73 Å away and 1 Mo is now 2.18 Å away), and lies 1.2 Å off the site, and one Mo atom has moved 1.4 Å away from the defect's site.", "Where this defect's charge is +4, +3 or +2, an atom has left its site, or a carrier lies some way off, so the defect has no clear centre. The size correction's point charge is then put at whichever of several places, among the defect's parts, makes the correction largest. One point charge describes so extended a defect only roughly, so those energies and their levels are less sure.", "O₂ is taken as no richer than at 1000 K and 1 bar, and all else is at 0 K. With the Fermi level near enough to the valence-band top its energy is below zero, so it would form until it had pushed the Fermi level back.", "The size correction reaches 2.6 eV, so the energy at a charge of +4 is less sure. The charge +1 is stable by only 0.01 eV, which is within this method's error, so it may not be stable at all. Its structure at a charge of +4 and +3 isn't described here, and may differ by bonds that are broken or made. No charge more positive than +4 was calculated, though it may reach one, so a level may be missing, and the formation energy too high. Only the nearest neighbours are listed, so longer bonds may be left out. In such a compound of Mo, HSE06's gap may be too wide as well as too narrow, and the levels' depths err with it. The edges' error also passes into the formation energies of charged states, and of those with a shallow or localised carrier.", "At one or more charges, the potentials at the distant atoms, on which the correction for the supercell's size is aligned, disagree among themselves. So that correction is unusually uncertain there, and the values that it's likeliest to spoil aren't given.", "With two or more holes, this defect may have a lower structure than the search found, since the atoms around it can then bond or move in more ways than were tried. So the values that this is likeliest to change aren't given, and the others are for the structures that were found."]}, "run_times": {"this_property": ["Our DFT code, r²SCAN single point, 9 runs (68 atoms): from 30 s (8 k-points) to 2.9 min (1 k-point, spin-polarised, charged cell) on 4 vCPUs (Intel Xeon), summing to 12 min.", "Our DFT code, HSE06 single point with band energies (68 atoms, 4 k-points, bands at 4 k-points): 8.2 min on 32 vCPUs (AMD EPYC).", "Our DFT code, r²SCAN single point with band energies (68 atoms, 3×3×3 k-mesh, bands at 4 k-points): 43 s on 4 vCPUs (AMD EPYC 9R45).", "Our DFT code, r²SCAN DFPT Γ-point phonons, permittivity and Born charges with their ground state (68 atoms, 8 k-points, further k-points of its own for the field's response): 12 s on one H100 GPU.", "pydefect, finite-size charge corrections, 29 runs: 2 to 5 s each on 4 vCPUs (AMD EPYC), summing to 80 s.", "Its runs, timed or not, include those on the perfect crystal, and any on an element, but not those behind its hull of competing phases."]}}